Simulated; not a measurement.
{"fragment": "cyclo[C(CHCH)CCHCHCHCH]", "formula": "C8H6", "face": "Ru(10-15)", "about": "Part of a network of reactions for the thermal atomic layer deposition of Ru on itself. The slab was cut from the crystal at rev-vdW-DF2's lattice (a = 2.711, c = 4.276 Å), and is 7.2 Å thick, with its lowest 50% of atoms held. It has narrow (0001) terraces, between steps of both close-packed sorts. In rev-vdW-DF2's tests of this slab with Cl, CO and an adatom, a finer k-mesh than the energies' moved an energy of adsorption by up to 0.01 eV (0.6%), a wider cell (where the site was the same) by 0.01 eV (0.6%), and more held layers by 0.13 eV (7.0%), where the percentages are of those energies' mean size.", "method": "Plane-wave PAW DFT. rev-vdW-DF2 made the structures and vibrations, from starts that learned potentials proposed, and r²SCAN+rVV10, optB88-vdW and RPBE are single points on those structures. optB88-vdW is close kin to rev-vdW-DF2, so their agreement shows little, and RPBE has no dispersion, so it binds large fragments too weakly. A star marks what is adsorbed. Each fragment is alone in its cell on a clean face, where a film that grows is crowded and rough. Energies are electronic, with no zero-point energy unless they say so. The slab is Ru80, with its lowest 40 atoms held, in a cell of 1.35 nm² by 22.5 Å, with a dipole correction. Its k-mesh is 2×2 shifted for structures and 3×3 for energies, which are extrapolated from a Gaussian smearing of 0.2 eV. Each energy had a search for lower electronic states. rev-vdW-DF2's also tested for a magnet, and the other methods have spin only where it found one. Free molecules and solids were relaxed in rev-vdW-DF2 too, in cells and meshes of their own, and each method has one cutoff for them and the slab. Atoms count as bonded within 1.22 times the sum of their covalent radii plus 0.1 Å, and hollows of different stacking aren't told apart. Wavenumbers are with the slab held still, so by the reduced mass the stretch of a bond to one of its atoms is too low, by up to about half where that atom is much the lighter.", "search": "The learned potential PET-MAD relaxed 112 starts, which were made by docking it at random sites. It then tried 96 changes to the lowest. Another learned potential relaxed 144 more starts. DFT relaxed 4 of the proposed structures.", "known_errors": ["Against 9 binding energies of H, O and small molecules on Ru, Rh and Ir, derived from measurements, the mean absolute error was 0.33 eV (29% of the mean size) in rev-vdW-DF2, 0.49 (43%) in r²SCAN+rVV10, 0.33 (29%) in optB88-vdW and 0.29 (25%) in RPBE. In rev-vdW-DF2, all of them were too strong. RPBE's error is mostly that of NH₃ and two alkanes, which it binds too weakly or not at all. In rev-vdW-DF2, 7 differences between them of over 0.2 eV (0.61 on average) were 25% off, and 100% had the right sign. So rev-vdW-DF2 missed our pass mark (0.2 eV and 25%, with differences under 50% off and 85% right in sign). Trends between faces are barely tested. No measured case had a halogen, a precursor or a large ligand, or was on Mo or a compound.", "A random 75 early fragments were searched again, about three times as hard and from another seed. In rev-vdW-DF2 that found a state over 0.1 eV lower (3% of a mean formation energy) in 6 of them, by at most 0.8 eV. The larger ones among them had had about 50 to 65 starts on PET-MAD, where later ones have 112."], "first_starts_that_became_something_else_on_PET-MAD": {"cyclo[C(CHCH)CCHCHCHC]* + H*": 4, "[CH]1[CH][CH][C]2[CH][CH][C]2[CH]1*": 3, "cyclo[C(CCH)CCHCHCHCH]* + H*": 2, "cyclo[C(CHCH)CCHCCHCH]* + H*": 2, "others": 5}, "formation_energy_eV": {"reaction": "8 CH4(g) → cyclo[C(CHCH)CCHCHCHCH]* + 13 H2(g)", "rev-vdW-DF2": 6.03, "r²SCAN+rVV10": 6.79, "optB88-vdW": 6.33, "RPBE": 9.35, "range": "3.32 eV, 47% of their mean size (0.76 eV without RPBE)", "signs": "agree"}, "in_rev-vdW-DF2": {"bonded": "C to 2 Ru (×2); H to 1 Ru; C to 1 Ru (×5); C to 3 Ru", "bonds_to_the_slab_Å": {"C1–Ru(s)": [2.08, 2.13], "C3–Ru(s)": [2.27, 2.45], "H4–Ru(s)": [1.95], "C5–Ru(s)": [2.31], "C6–Ru(s)": [2.05, 2.45, 2.46], "C7–Ru(s)": [2.34], "C9–Ru(s)": [2.13], "C11–Ru(s)": [2.44], "C13–Ru(s)": [2.1]}, "own_bonds_Å": {"C1–C3": 1.46, "C3–H4": 1.16, "C3–C5": 1.47, "C5–C6": 1.46, "C6–C7": 1.44, "C7–C9": 1.46, "C9–C11": 1.44, "C5–C13": 1.46, "C11–C13": 1.44}, "bader_charge_e": -1.11, "bader_charges_e": {"C1": -0.34, "C3": -0.18, "C5": -0.1, "C6": -0.27, "C7": -0.12, "C9": -0.13, "C11": -0.11, "C13": -0.13}, "work_function_eV": {"clean": 4.87, "with_it": 4.34}, "d_band_centre_of_the_bonded_atoms_when_clean_eV": -1.45, "largest_move_of_a_slab_atom_Å": 0.2, "wavenumbers_cm-1": "108 170 240 259 276 301 366 381 439 471 488 535 565 597 624 694 723 738 766 797 858 924 952 962 984 1024 1084 1108 1119 1160 1231 1265 1299 1328 1370 1402 2318 2939 2947 3031 3041 3090", "poses_and_their_eV_above_it_on_the_structures_mesh": [["C to 2 Ru (×2); H to 1 Ru; C to 1 Ru (×5); C to 3 Ru", 0.0], ["C to 3 Ru (×2); H to 1 Ru; C to 1 Ru (×5); C to 2 Ru", 0.06], ["C to 2 Ru (×2); C to 1 Ru (×6)", 0.55], ["C to 2 Ru (×3); C to 1 Ru (×5)", 0.56]], "structure_Å": "C1 0.00 0.00 0.65; H2 -0.30 -0.83 1.31; C3 -0.91 1.14 0.62; H4 -1.95 0.94 1.09; C5 -0.48 2.52 0.86; C6 -1.35 3.65 0.51; C7 -0.94 4.97 0.93; H8 -1.72 5.72 1.12; C9 0.30 5.20 1.65; H10 0.38 6.09 2.27; C11 1.15 4.08 1.94; H12 1.98 4.21 2.64; C13 0.73 2.73 1.65; H14 1.06 1.92 2.30; Ru(s) -0.33 -0.33 -1.43; Ru(s) 1.93 -0.05 -0.12; Ru(s) -0.56 2.41 -1.45; Ru(s) -2.73 0.80 -0.69; Ru(s) -0.88 5.11 -1.40; Ru(s) -3.02 3.50 -0.67; Ru(s) 1.51 5.39 -0.09; Ru(s) 1.87 2.68 -0.11"}, "run_times": ["a search for a fragment's poses with the learned potential PET-MAD (94 atoms): 669 s on 16 vCPUs (Intel Xeon).", "relaxations with a learned potential, and not DFT (94 atoms): 30 s on one shared H100.", "rev-vdW-DF2 relaxation of a slab, 5 runs (80 to 94 atoms): 45 to 380 s each on 16 vCPUs (AMD EPYC, Intel Xeon).", "rev-vdW-DF2 single point on a slab, with a search for lower electronic states, 4 runs (80 to 94 atoms): 29 to 489 s each on 16 vCPUs (AMD EPYC).", "r²SCAN+rVV10 single point on a slab, with a search for lower electronic states, 2 runs (80 to 94 atoms): 156 to 550 s each on 16 vCPUs (AMD EPYC, Intel Xeon).", "optB88-vdW single point on a slab, with a search for lower electronic states, 2 runs (80 to 94 atoms): 54 to 67 s each on 16 vCPUs (AMD EPYC).", "RPBE single point on a slab, with a search for lower electronic states, 2 runs (80 to 94 atoms): 37 to 66 s each on 16 vCPUs (AMD EPYC).", "rev-vdW-DF2 force constants of an adsorbate by finite differences in the DFT code, 3 runs (94 atoms): 578 to 1,346 s each on 16 vCPUs (AMD EPYC, Intel Xeon)."]}